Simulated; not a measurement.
{"formula": "Sc3Pd12Sn", "space_group": "P4/mmm", "property": "Bader charges", "method": {"name": "r²SCAN, with Bader's analysis of the density", "program": "our DFT code", "known_error": "In our tests on over 100 crystals, our DFT code's and VASP's mean charges of an element differed by 0.01 e in the median, and by about 0.3 e at most, in perchlorates, where our DFT code's match a calculation with all the electrons."}, "notes": ["Sites are numbered by element in the order of the structure's list, and are given only where an element's atoms differ by 0.05 e or more.", "A Bader charge is not an oxidation state: in a salt it's usually smaller, and in an alloy it also counts how the atoms share the space.", "Our own script averages the atoms' charges, and gives any maximum of the density on a bond between two like atoms of a non-metal or metalloid to those atoms.", "Electrons between the atoms, as in an electride, count as an atom's unless the density has a maximum there.", "The values leave out spin–orbit coupling."], "values": {"mean_charges_e": {"Sc": 1.67, "Pd": -0.49, "Sn": 0.88}, "charges_of_unlike_sites_e": {"Pd1": -0.55, "Pd2": -0.31, "Pd3": -0.54, "Pd4": -0.56, "Pd5": -0.42}, "mean_basin_volumes_Å3": {"Sc": 9.9, "Pd": 17.3, "Sn": 15.4}}, "structure": {"cell": {"a": 3.985, "c": 15.897}, "sites": [["Sc", "1a", 0, 0, 0], ["Sc", "2g", 0, 0, 0.2486], ["Pd", "1c", 0.5, 0.5, 0], ["Pd", "1d", 0.5, 0.5, 0.5], ["Pd", "2h", 0.5, 0.5, 0.25], ["Pd", "4i", 0, 0.5, 0.1246], ["Pd", "4i", 0, 0.5, 0.3742], ["Sn", "1b", 0, 0, 0.5]], "relaxed_in": "r²SCAN", "starting_structure": "a calculated one from the Alexandria database"}, "ground_state": {"method": "r²SCAN", "program": "our DFT code", "energy_above_hull_meV_per_atom": 0, "magnetic_order": "none"}, "run_times": {"this_property": ["Our DFT code, r²SCAN single point with Bader charges (16 atoms, 864 k-points): 48 s on 16 vCPUs (Intel Xeon)."]}}